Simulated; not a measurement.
{"formula": "Ag3FeF8", "space_group": "P1", "property": "orbital make-up of the electronic states", "method": {"name": "r²SCAN+U (U = 2.5 eV on Fe), with Löwdin's projections of the states", "program": "our DFT code", "known_error": "In our tests on eleven compounds of Cr to Ni, VASP's U, which acts on other orbitals than our DFT code's, gave the d states 1 to 9 points more of the valence edge, in one made the lowest empty state another band's, and moved the d states' centre up by up to 0.4 eV and the anion's p down by up to 0.6 in the five where those were compared, while another choice of orbitals often changes a share by 10 to 60% of itself."}, "notes": ["Our DFT code projects the states on free atoms' orbitals, made orthogonal by Löwdin's method, and our own script averages over energy, so counts and shares are approximate.", "A shell's centre is the mean energy of the middle 80% of its filled states, over all its element's atoms, and its marks are the means around their 10% and 90% points. Its count includes its share of the bonds, so a formally empty shell has one too.", "What a shell has below the lowest energy that is counted, as in the 2s bands of N, O and F, is left out, so its count can be short.", "Energies are from the valence-band top, and states are counted down to −12 eV. A shell may have gaps between its marks, so its centre is a mean and needn't be a level. Weight in a distant band can pull a mark far out, and the centre too.", "The U lowers the filled states of the shell that it acts on and raises the empty ones, so these figures depend on its size.", "The shares of the highest filled and the lowest empty state are means over any states that are degenerate with them. Those within 0.3 eV can differ, since a flatter band nearby can outweigh that state.", "The rest of the states lies in shells that aren't named, such as most elements' outer s, or in no orbital, as between the atoms. Most metals' empty p shells aren't projected on, so their neighbours' counts and shares take in part of that weight.", "The remaining notes are on the crystal's structure and ground state.", "r²SCAN+U can choose the wrong magnetic order, or give one to a crystal that really has none."], "caution": "The crystal's structure or ground state is in some doubt; see the notes after the results.", "structure": {"cell": {"a": 5.53, "b": 6.031, "c": 6.608, "alpha": 88.99, "beta": 88.49, "gamma": 63.61}, "sites": [["Ag", "1a", 0, 0, 0], ["Ag", "1a", 0.003, 0.5035, 0.7451], ["Ag", "1a", 0.4952, 0.5017, 0.249], ["Fe", "1a", 0.9907, 0.0208, 0.4945], ["F", "1a", 0.1893, 0.6534, 0.4885], ["F", "1a", 0.2036, 0.6107, 0.0086], ["F", "1a", 0.2179, 0.0035, 0.2579], ["F", "1a", 0.2178, 0.0691, 0.6812], ["F", "1a", 0.7247, 0.0382, 0.3136], ["F", "1a", 0.7915, 0.3921, 0.0033], ["F", "1a", 0.7941, 0.3898, 0.4868], ["F", "1a", 0.8051, 0.9677, 0.7354]], "relaxed_in": "r²SCAN+U (U = 2.5 eV on Fe)", "starting_structure": "a calculated one from the Alexandria database"}, "values": {"filled_shells": {"Ag 4d": {"electrons_per_atom": 9.5, "centre_eV": -2.21, "lower_mark_eV": -5.0, "upper_mark_eV": -0.8}, "Fe 3d": {"electrons_per_atom": 5.5, "centre_eV": -6.4, "lower_mark_eV": -7.5, "upper_mark_eV": -2.5}, "F 2p": {"electrons_per_atom": 5.7, "centre_eV": -3.82, "lower_mark_eV": -5.6, "upper_mark_eV": -1.7}}, "shares_within_0.3_eV_of_the_valence_band_top_percent": {"Ag 4d": 68, "F 2p": 29, "the rest": 2}, "shares_within_0.3_eV_of_the_conduction_band_bottom_percent": {"Ag 4d": 64, "F 2p": 33, "the rest": 3}, "shares_of_the_highest_filled_state_percent": {"Ag 4d": 66, "F 2p": 33, "the rest": 1}, "shares_of_the_lowest_empty_state_percent": {"Ag 4d": 65, "F 2p": 31, "the rest": 4}}, "ground_state": {"method": "r²SCAN+U", "program": "our DFT code", "energy_above_hull_meV_per_atom": 71, "magnetic_order": "antiferromagnetic", "kind_of_order_is_decided_in_this_method": false}, "notes_on_the_results": {"notes": ["The remaining notes are on the crystal's structure and ground state.", "The crystal's relaxation began in space group C222 with 12 atoms in the primitive cell, and didn't keep that symmetry.", "The magnetic order is undecided, since the lowest states are too close to rank with confidence.", "The electrons with a U may settle in several states, and this is the lowest that a search found in this cell.", "The crystal has moments on Ag, which has no U, and in our tests on such compounds so narrow a gap in r²SCAN+U was typically a seventh of HSE06's."]}, "run_times": {"this_property": ["Our DFT code, r²SCAN+U single point with density of states (24 atoms, 75 k-points, 486-point k-mesh for the density of states, spin-polarised): 6.5 min on 16 vCPUs (AMD EPYC)."]}}